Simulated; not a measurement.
{"series": "A molecule breaks one of a surface atom's bonds (the etchant: HF; the proton's relay: H₂O; the surface: α-cristobalite SiO₂(101) with 4.9 single silanols per nm²; the site: 1; the bond: to *O (a back bond); the atom's end groups: F₃; the atom's bonds to the solid: 1; the earlier steps: 2 × HF)", "what_changes": "the reacting element", "about": "These values are gathered from the members' own records, and the series may have further members that aren't given here. A pair of members is compared in the methods that have both. The methods disagree on it if two put it in opposite orders, each by more than any stated margin, and it's otherwise too close to tell if one is within that margin. Signs are counted likewise. A percentage is null where the mean size is within the margin. Agreement between methods doesn't show that they're right.", "quantities": [{"quantity": "the saddle's energy from the gas, in eV", "methods_and_checks": [{"for": ["Hf"], "about": "Plane-wave PAW DFT on slabs in VASP 6.6.1, with no zero-point terms. A learned potential proposed the structures, r²SCAN+rVV10 converged them, and any other method is a single point on those. Where 17 saddles from the same search were set against experiments, mostly for small molecules on silicon and metals, r²SCAN+rVV10's energy from the gas was off by 0.38 eV on average (70% of their mean size), and too low in 16. Against seven measured activation energies of eliminations from silanes, halodisilanes and germanes in the gas, r²SCAN+rVV10 with zero-point terms was off by 0.18 eV on average (8%), and missed our mark on the changes between like reactions (0.28 eV off, or about 100% of their mean size). On those molecules ωB97M-V (7%) and CCSD(T) (5%) met our marks. The highest step of one atom's removal didn't predict the measured activation energies of eight whole etches of Si and SiO₂, and missed our mark. Three of those, all by halogens or their atoms, had a stage for which no path to a stable product was found, and the other five were off by 0.8 eV on average (about 80%). These checks, and any counts of repeated searches, are from calculations in our DFT code, another code. The quickest 26 of 28 steps that were searched afresh in both codes had the same sort of outcome, though in one a search found only a part of the path. Their r²SCAN+rVV10 barriers and other energies differed by a mean 0.018 eV (under 2%), and by at most 0.05 eV but for two reaction energies (0.13 and 0.28 eV), whose searches probably found different products. The other 2 weren't compared. RPBE has no dispersion term, so can put a state that dispersion binds, as it does a large adsorbed molecule, far too high. The methods' agreement is therefore also counted without it."}, {"for": ["Sn", "Ti", "Zr"], "about": "Plane-wave PAW DFT on slabs in VASP 6.6.1, with no zero-point terms. A learned potential proposed the structures, r²SCAN+rVV10 converged them, and any other method is a single point on those. Where 17 saddles from the same search were set against experiments, mostly for small molecules on silicon and metals, r²SCAN+rVV10's energy from the gas was off by 0.38 eV on average (70% of their mean size), and too low in 16. Against seven measured activation energies of eliminations from silanes, halodisilanes and germanes in the gas, r²SCAN+rVV10 with zero-point terms was off by 0.18 eV on average (8%), and missed our mark on the changes between like reactions (0.28 eV off, or about 100% of their mean size). On those molecules ωB97M-V (7%) and CCSD(T) (5%) met our marks. The highest step of one atom's removal didn't predict the measured activation energies of eight whole etches of Si and SiO₂, and missed our mark. Three of those, all by halogens or their atoms, had a stage for which no path to a stable product was found, and the other five were off by 0.8 eV on average (about 80%). These checks, and any counts of repeated searches, are from calculations in our DFT code, another code. The quickest 26 of 28 steps that were searched afresh in both codes had the same sort of outcome, though in one a search found only a part of the path. Their r²SCAN+rVV10 barriers and other energies differed by a mean 0.018 eV (under 2%), and by at most 0.05 eV but for two reaction energies (0.13 and 0.28 eV), whose searches probably found different products. The other 2 weren't compared. RPBE has no dispersion term, so can put a state that dispersion binds, as it does a large adsorbed molecule, far too high. The methods' agreement is therefore also counted without it. A value “on a cluster” is a hybrid's on the slab, corrected to the named method on a cluster that is cut from it, and so isn't independent of that hybrid's."}], "members": [{"member": "Hf", "note": "Only a later part of the step has a saddle."}, {"member": "Sn", "note": "Only a later part of the step has a saddle. In its adsorbed complex a proton is shared or has passed to a base."}, {"member": "Ti", "note": "Its own record lists a doubt. Its path starts after some of the surface's atoms have changed their bonds, whose barrier wasn't calculated.", "r²SCAN+rVV10": -0.85, "HSE06-D3(BJ)": -0.62, "rev-vdW-DF2": -0.67, "RPBE": 0.42, "ωB97M-V on a cluster": -0.58}, {"member": "Zr", "note": "Its own record lists a doubt. Its path starts with one bond already parted, for which no saddle was located. Its saddle is very loose, or another motion's.", "r²SCAN+rVV10": -1.13, "HSE06-D3(BJ)": -0.73, "rev-vdW-DF2": -0.77, "RPBE": 0.27, "ωB97M-V on a cluster": -0.92}], "agreement": {"margin": 0.03, "all methods but RPBE and ωB97M-V on a cluster": {"on_each_member's_sign": {"agree": 2, "disagree": 0}, "on_each_pair's_order": {"agree": 1, "disagree": 0}}, "all methods": {"on_each_member's_sign": {"agree": 0, "disagree": 2}, "on_each_pair's_order": {"agree": 1, "disagree": 0}}, "HSE06-D3(BJ) against r²SCAN+rVV10": {"on_each_member's_sign": {"agree": 2, "disagree": 0}, "on_each_pair's_order": {"agree": 1, "disagree": 0}, "mean_difference": 0.315, "mean_absolute_difference_as_percent_of_the_mean_size": 31.8, "mean_absolute_difference_in_changes_between_members_as_percent_of_their_mean_size": 60.7}, "rev-vdW-DF2 against r²SCAN+rVV10": {"on_each_member's_sign": {"agree": 2, "disagree": 0}, "on_each_pair's_order": {"agree": 1, "disagree": 0}, "mean_difference": 0.27, "mean_absolute_difference_as_percent_of_the_mean_size": 27.3, "mean_absolute_difference_in_changes_between_members_as_percent_of_their_mean_size": 64.3}, "RPBE against r²SCAN+rVV10": {"on_each_member's_sign": {"agree": 0, "disagree": 2}, "on_each_pair's_order": {"agree": 1, "disagree": 0}, "mean_difference": 1.33, "mean_absolute_difference_as_percent_of_the_mean_size": 134.8, "mean_absolute_difference_in_changes_between_members_as_percent_of_their_mean_size": 46.4}, "ωB97M-V on a cluster against r²SCAN+rVV10": {"on_each_member's_sign": {"agree": 2, "disagree": 0}, "on_each_pair's_order": {"agree": 1, "disagree": 0}, "mean_difference": 0.24, "mean_absolute_difference_as_percent_of_the_mean_size": 24.2, "mean_absolute_difference_in_changes_between_members_as_percent_of_their_mean_size": 21.4}}}, {"quantity": "the adsorption energy, in eV", "methods_and_checks": [{"for": ["Hf"], "about": "Plane-wave PAW DFT on slabs in VASP 6.6.1, with no zero-point terms. A learned potential proposed the structures, r²SCAN+rVV10 converged them, and any other method is a single point on those. Where 17 saddles from the same search were set against experiments, mostly for small molecules on silicon and metals, r²SCAN+rVV10's energy from the gas was off by 0.38 eV on average (70% of their mean size), and too low in 16. Against seven measured activation energies of eliminations from silanes, halodisilanes and germanes in the gas, r²SCAN+rVV10 with zero-point terms was off by 0.18 eV on average (8%), and missed our mark on the changes between like reactions (0.28 eV off, or about 100% of their mean size). On those molecules ωB97M-V (7%) and CCSD(T) (5%) met our marks. The highest step of one atom's removal didn't predict the measured activation energies of eight whole etches of Si and SiO₂, and missed our mark. Three of those, all by halogens or their atoms, had a stage for which no path to a stable product was found, and the other five were off by 0.8 eV on average (about 80%). These checks, and any counts of repeated searches, are from calculations in our DFT code, another code. The quickest 26 of 28 steps that were searched afresh in both codes had the same sort of outcome, though in one a search found only a part of the path. Their r²SCAN+rVV10 barriers and other energies differed by a mean 0.018 eV (under 2%), and by at most 0.05 eV but for two reaction energies (0.13 and 0.28 eV), whose searches probably found different products. The other 2 weren't compared. RPBE has no dispersion term, so can put a state that dispersion binds, as it does a large adsorbed molecule, far too high. The methods' agreement is therefore also counted without it."}, {"for": ["Sn", "Ti"], "about": "Plane-wave PAW DFT on slabs in VASP 6.6.1, with no zero-point terms. A learned potential proposed the structures, r²SCAN+rVV10 converged them, and any other method is a single point on those. Where 17 saddles from the same search were set against experiments, mostly for small molecules on silicon and metals, r²SCAN+rVV10's energy from the gas was off by 0.38 eV on average (70% of their mean size), and too low in 16. Against seven measured activation energies of eliminations from silanes, halodisilanes and germanes in the gas, r²SCAN+rVV10 with zero-point terms was off by 0.18 eV on average (8%), and missed our mark on the changes between like reactions (0.28 eV off, or about 100% of their mean size). On those molecules ωB97M-V (7%) and CCSD(T) (5%) met our marks. The highest step of one atom's removal didn't predict the measured activation energies of eight whole etches of Si and SiO₂, and missed our mark. Three of those, all by halogens or their atoms, had a stage for which no path to a stable product was found, and the other five were off by 0.8 eV on average (about 80%). These checks, and any counts of repeated searches, are from calculations in our DFT code, another code. The quickest 26 of 28 steps that were searched afresh in both codes had the same sort of outcome, though in one a search found only a part of the path. Their r²SCAN+rVV10 barriers and other energies differed by a mean 0.018 eV (under 2%), and by at most 0.05 eV but for two reaction energies (0.13 and 0.28 eV), whose searches probably found different products. The other 2 weren't compared. RPBE has no dispersion term, so can put a state that dispersion binds, as it does a large adsorbed molecule, far too high. The methods' agreement is therefore also counted without it. A value “on a cluster” is a hybrid's on the slab, corrected to the named method on a cluster that is cut from it, and so isn't independent of that hybrid's."}], "members": [{"member": "Hf", "note": "Its own record lists a doubt. Its path starts with one bond already parted, for which no saddle was located.", "r²SCAN+rVV10": -1.48, "HSE06-D3(BJ)": -1.3, "rev-vdW-DF2": -1.36, "RPBE": -0.69}, {"member": "Sn", "note": "Its own record lists a doubt. Its path starts with one bond already parted, for which no saddle was located. In its adsorbed complex a proton is shared or has passed to a base.", "r²SCAN+rVV10": -1.75, "HSE06-D3(BJ)": -1.59, "rev-vdW-DF2": -1.63, "RPBE": -0.97, "ωB97M-V on a cluster": -1.49}, {"member": "Ti", "note": "Its own record lists a doubt. Its path starts after some of the surface's atoms have changed their bonds, whose barrier wasn't calculated.", "r²SCAN+rVV10": -1.51, "HSE06-D3(BJ)": -1.4, "rev-vdW-DF2": -1.4, "RPBE": -0.82, "ωB97M-V on a cluster": -1.32}], "agreement": {"margin": 0.03, "all methods but RPBE and ωB97M-V on a cluster": {"on_each_member's_sign": {"agree": 3, "disagree": 0}, "on_each_pair's_order": {"agree": 2, "disagree": 0, "too_close_to_tell": 1}}, "all methods": {"on_each_member's_sign": {"agree": 3, "disagree": 0}, "on_each_pair's_order": {"agree": 2, "disagree": 0, "too_close_to_tell": 1}}, "HSE06-D3(BJ) against r²SCAN+rVV10": {"on_each_member's_sign": {"agree": 3, "disagree": 0}, "on_each_pair's_order": {"agree": 2, "disagree": 0, "too_close_to_tell": 1}, "mean_difference": 0.15, "mean_absolute_difference_as_percent_of_the_mean_size": 9.5, "mean_absolute_difference_in_changes_between_members_as_percent_of_their_mean_size": 25.9}, "rev-vdW-DF2 against r²SCAN+rVV10": {"on_each_member's_sign": {"agree": 3, "disagree": 0}, "on_each_pair's_order": {"agree": 2, "disagree": 0, "too_close_to_tell": 1}, "mean_difference": 0.117, "mean_absolute_difference_as_percent_of_the_mean_size": 7.4, "mean_absolute_difference_in_changes_between_members_as_percent_of_their_mean_size": 3.7}, "RPBE against r²SCAN+rVV10": {"on_each_member's_sign": {"agree": 3, "disagree": 0}, "on_each_pair's_order": {"agree": 2, "disagree": 0, "too_close_to_tell": 1}, "mean_difference": 0.753, "mean_absolute_difference_as_percent_of_the_mean_size": 47.7, "mean_absolute_difference_in_changes_between_members_as_percent_of_their_mean_size": 37.0}, "ωB97M-V on a cluster against r²SCAN+rVV10": {"on_each_member's_sign": {"agree": 2, "disagree": 0}, "on_each_pair's_order": {"agree": 1, "disagree": 0}, "mean_difference": 0.225, "mean_absolute_difference_as_percent_of_the_mean_size": 13.8, "mean_absolute_difference_in_changes_between_members_as_percent_of_their_mean_size": 29.2}}}, {"quantity": "the reaction energy, in eV", "methods_and_checks": [{"for": ["Hf"], "about": "Plane-wave PAW DFT on slabs in VASP 6.6.1, with no zero-point terms. A learned potential proposed the structures, r²SCAN+rVV10 converged them, and any other method is a single point on those. Where 17 saddles from the same search were set against experiments, mostly for small molecules on silicon and metals, r²SCAN+rVV10's energy from the gas was off by 0.38 eV on average (70% of their mean size), and too low in 16. Against seven measured activation energies of eliminations from silanes, halodisilanes and germanes in the gas, r²SCAN+rVV10 with zero-point terms was off by 0.18 eV on average (8%), and missed our mark on the changes between like reactions (0.28 eV off, or about 100% of their mean size). On those molecules ωB97M-V (7%) and CCSD(T) (5%) met our marks. The highest step of one atom's removal didn't predict the measured activation energies of eight whole etches of Si and SiO₂, and missed our mark. Three of those, all by halogens or their atoms, had a stage for which no path to a stable product was found, and the other five were off by 0.8 eV on average (about 80%). These checks, and any counts of repeated searches, are from calculations in our DFT code, another code. The quickest 26 of 28 steps that were searched afresh in both codes had the same sort of outcome, though in one a search found only a part of the path. Their r²SCAN+rVV10 barriers and other energies differed by a mean 0.018 eV (under 2%), and by at most 0.05 eV but for two reaction energies (0.13 and 0.28 eV), whose searches probably found different products. The other 2 weren't compared. RPBE has no dispersion term, so can put a state that dispersion binds, as it does a large adsorbed molecule, far too high. The methods' agreement is therefore also counted without it."}, {"for": ["Sn", "Ti", "Zr"], "about": "Plane-wave PAW DFT on slabs in VASP 6.6.1, with no zero-point terms. A learned potential proposed the structures, r²SCAN+rVV10 converged them, and any other method is a single point on those. Where 17 saddles from the same search were set against experiments, mostly for small molecules on silicon and metals, r²SCAN+rVV10's energy from the gas was off by 0.38 eV on average (70% of their mean size), and too low in 16. Against seven measured activation energies of eliminations from silanes, halodisilanes and germanes in the gas, r²SCAN+rVV10 with zero-point terms was off by 0.18 eV on average (8%), and missed our mark on the changes between like reactions (0.28 eV off, or about 100% of their mean size). On those molecules ωB97M-V (7%) and CCSD(T) (5%) met our marks. The highest step of one atom's removal didn't predict the measured activation energies of eight whole etches of Si and SiO₂, and missed our mark. Three of those, all by halogens or their atoms, had a stage for which no path to a stable product was found, and the other five were off by 0.8 eV on average (about 80%). These checks, and any counts of repeated searches, are from calculations in our DFT code, another code. The quickest 26 of 28 steps that were searched afresh in both codes had the same sort of outcome, though in one a search found only a part of the path. Their r²SCAN+rVV10 barriers and other energies differed by a mean 0.018 eV (under 2%), and by at most 0.05 eV but for two reaction energies (0.13 and 0.28 eV), whose searches probably found different products. The other 2 weren't compared. RPBE has no dispersion term, so can put a state that dispersion binds, as it does a large adsorbed molecule, far too high. The methods' agreement is therefore also counted without it. A value “on a cluster” is a hybrid's on the slab, corrected to the named method on a cluster that is cut from it, and so isn't independent of that hybrid's."}], "members": [{"member": "Hf", "note": "Its own record lists a doubt. It's to the lowest product found. The path's own is +0.94 eV in r²SCAN+rVV10.", "r²SCAN+rVV10": 0.84, "HSE06-D3(BJ)": 0.85, "rev-vdW-DF2": 0.57, "RPBE": -0.24}, {"member": "Sn", "note": "Its own record lists a doubt. In its adsorbed complex a proton is shared or has passed to a base. It's to the lowest product found. The path's own is +1.21 eV in r²SCAN+rVV10.", "r²SCAN+rVV10": 1.05, "HSE06-D3(BJ)": 0.96, "rev-vdW-DF2": 0.73, "RPBE": -0.19}, {"member": "Ti", "note": "Its own record lists a doubt. Its path starts after some of the surface's atoms have changed their bonds, whose barrier wasn't calculated. It's to the lowest product found. The path's own is +0.36 eV in r²SCAN+rVV10. ", "r²SCAN+rVV10": 0.22, "HSE06-D3(BJ)": 0.22, "rev-vdW-DF2": 0.04, "RPBE": -0.6}, {"member": "Zr", "note": "Its own record lists a doubt. It's to the lowest product found. The path's own is +0.89 eV in r²SCAN+rVV10.", "r²SCAN+rVV10": 0.79, "HSE06-D3(BJ)": 0.84, "rev-vdW-DF2": 0.58, "RPBE": -0.22}], "agreement": {"margin": 0.03, "all methods but RPBE": {"on_each_member's_sign": {"agree": 4, "disagree": 0}, "on_each_pair's_order": {"agree": 5, "disagree": 0, "too_close_to_tell": 1}}, "all methods": {"on_each_member's_sign": {"agree": 0, "disagree": 4}, "on_each_pair's_order": {"agree": 4, "disagree": 0, "too_close_to_tell": 2}}, "HSE06-D3(BJ) against r²SCAN+rVV10": {"on_each_member's_sign": {"agree": 4, "disagree": 0}, "on_each_pair's_order": {"agree": 5, "disagree": 0, "too_close_to_tell": 1}, "mean_difference": -0.0075, "mean_absolute_difference_as_percent_of_the_mean_size": 5.2, "mean_absolute_difference_in_changes_between_members_as_percent_of_their_mean_size": 16.9}, "rev-vdW-DF2 against r²SCAN+rVV10": {"on_each_member's_sign": {"agree": 4, "disagree": 0}, "on_each_pair's_order": {"agree": 5, "disagree": 0, "too_close_to_tell": 1}, "mean_difference": -0.245, "mean_absolute_difference_as_percent_of_the_mean_size": 33.8, "mean_absolute_difference_in_changes_between_members_as_percent_of_their_mean_size": 18.9}, "RPBE against r²SCAN+rVV10": {"on_each_member's_sign": {"agree": 0, "disagree": 4}, "on_each_pair's_order": {"agree": 4, "disagree": 0, "too_close_to_tell": 2}, "mean_difference": -1.04, "mean_absolute_difference_as_percent_of_the_mean_size": 143.1, "mean_absolute_difference_in_changes_between_members_as_percent_of_their_mean_size": 52.4}}}]}